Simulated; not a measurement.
{"formula": "LaPt2In7", "space_group": "I4/mmm", "property": "electric field gradients and quadrupole couplings", "method": {"name": "r²SCAN", "program": "dft", "known_error": "These runs use's own PAW data, which differ from the ground state's."}, "notes": ["The gradients are for atoms at rest. Vzz is the tensor's principal value of largest size. A coupling is the size of eQVzz/h, for the isotope's tabulated quadrupole moment Q (Stone, IAEA, INDC(NDS)-0833, 2021). A site's number counts its element's sites in the structure's order.", "Spin–orbit coupling is left out, which can move the gradients at and beside Pt and In. In our tests it moved some heavy elements' by next to nothing, and Bi's in Bi₂Se₃ by over half.", "We haven't compared a gradient at Pt with measurement, so the known error doesn't cover it."], "caution": "Some of these results are doubtful; see the notes after them.", "structure": {"cell": {"a": 4.661, "c": 21.851}, "sites": [["La", "2a", 0, 0, 0], ["Pt", "4e", 0, 0, 0.175], ["In", "2b", 0, 0, 0.5], ["In", "4d", 0, 0.5, 0.25], ["In", "8g", 0, 0.5, 0.1089]], "relaxed_in": "r²SCAN", "starting_structure": "a guess, made by putting other elements into another crystal's structure, and relaxing or resizing it with learned potentials"}, "values": {"sites": {"La": {"Vzz_1e21_V_per_m2": 1.82, "asymmetry": 0.0, "isotope": "139La", "quadrupole_coupling_size_MHz": 9.04, "highest_NQR_line_MHz": 1.94}, "Pt": {"Vzz_1e21_V_per_m2": -3.15, "asymmetry": 0.0, "Vzz_axis": "along c"}, "In1": {"Vzz_1e21_V_per_m2": 10.3, "asymmetry": 0.0, "isotope": "115In", "quadrupole_coupling_size_MHz": 192, "highest_NQR_line_MHz": 32.0}, "In2": {"Vzz_1e21_V_per_m2": -4.4, "asymmetry": 0.0, "isotope": "115In", "quadrupole_coupling_size_MHz": 82.1, "highest_NQR_line_MHz": 13.7}, "In3": {"Vzz_1e21_V_per_m2": 20.8, "asymmetry": 0.41, "isotope": "115In", "quadrupole_coupling_size_MHz": 388, "highest_NQR_line_MHz": 63.8}}}, "ground_state": {"method": "r²SCAN", "program": "dft", "energy_above_hull_meV_per_atom": 0, "magnetic_order": "none"}, "notes_on_the_results": {"notes": ["At Pt, a coarser mesh of k-points changes the gradient by 12%.", "By Löwdin's projections in the DFT code, Pt's d orbitals hold 9.08 electrons, and dxy + dx²−y² − (dxz + dyz)/2 − dz² is −0.04, with z along the axis of Vzz. These counts move charge from anions to cations, so they compare only between sites with like neighbours, and to about 0.03 electron. A positive imbalance makes Vzz more positive, but uneven p orbitals, which aren't counted, often outweigh it.", "The gradient at Pt is what is left of large parts that cancel.", "At La, In1, In2 and In3, a coarser mesh of k-points may change the gradient by up to a quarter, or by 0.04 × 10²¹ V/m² where it is small."]}, "run_times": {"this_property": ["r²SCAN single point with electric field gradients (10 atoms, 1,944 k-points): 88 s on 4 vCPUs (Intel Xeon).", "r²SCAN single point with electric field gradients on a coarser k-mesh as a check (10 atoms, 800 k-points): 33 s on 4 vCPUs (Intel Xeon).", "r²SCAN single point (10 atoms, 512 k-points): 37 s on 4 vCPUs (AMD EPYC).", "Together these used 11 vCPU-minutes."]}}